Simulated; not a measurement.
{"formula": "C12H12Dy2N2O16", "space_group": "P-1", "property": "band gap", "method": {"name": "HSE06, without phonons or spin–orbit coupling", "program": "our DFT code"}, "notes": ["Real 4f levels can lie within the gap, and absorb light below it.", "Coordinates of k are in the reciprocal axes of the conventional cell.", "The remaining notes are on the crystal's structure and ground state.", "Dy is calculated as trivalent, with its 4f electrons held in the core, so their moment and levels are left out. Its PAW file is pslibrary's, regenerated with an added f projector that was set by agreement with VASP."], "values": {"band_gap_eV": 4.87, "gap_type": "direct", "valence_top_at": "Γ", "conduction_bottom_at": "Γ", "least_direct_gap_eV": 4.87}, "structure": {"cell": {"a": 6.619, "b": 7.749, "c": 9.122, "alpha": 95.53, "beta": 112.1, "gamma": 94.25}, "sites": [["N", "2i", 0.0673, 0.3758, 0.4104], ["H", "2i", 0.0204, 0.8246, 0.7814], ["H", "2i", 0.0384, 0.7774, 0.4503], ["H", "2i", 0.068, 0.435, 0.908], ["H", "2i", 0.1071, 0.239, 0.8874], ["H", "2i", 0.2391, 0.2944, 0.272], ["H", "2i", 0.2473, 0.7375, 0.6281], ["Dy", "2i", 0.379, 0.7655, 0.2153], ["C", "2i", 0.0971, 0.6778, 0.5283], ["C", "2i", 0.1253, 0.2372, 0.32], ["C", "2i", 0.1621, 0.5387, 0.4347], ["C", "2i", 0.2363, 0.0996, 0.4208], ["C", "2i", 0.3897, 0.0372, 0.9832], ["C", "2i", 0.417, 0.5304, 0.9244], ["O", "2i", -0.0048, 0.6833, 0.0951], ["O", "2i", 0.2404, 0.956, 0.3475], ["O", "2i", 0.3023, 0.5818, 0.38], ["O", "2i", 0.2804, 0.9918, 0.0614], ["O", "2i", 0.2824, 0.6263, 0.9461], ["O", "2i", 0.3148, 0.1363, 0.5702], ["O", "2i", 0.3378, 0.139, 0.8788], ["O", "2i", 0.4257, 0.4771, 0.7936]], "relaxed_in": "r²SCAN+rVV10", "starting_structure": "a measured one from the Crystallography Open Database"}, "ground_state": {"method": "r²SCAN+rVV10", "program": "our DFT code", "energy_above_hull_meV_per_atom": 122, "band_gap_eV": 3.66, "magnetic_order_without_4f_moments": "none"}, "notes_on_the_results": {"notes": ["The valence bands are as high at the zone-boundary point k = (0, 0, 0.5), to within 0.01 eV."], "on_the_method": {"known_error": "In our tests on crystals other than halides to which it gave 4 to 6 eV, HSE06 missed 14 measured band gaps by 0.4 eV on average, nearly always too narrow, and 28 edges of absorption by as much, either way."}}, "run_times": {"this_property": ["Our DFT code, HSE06 single point with band energies (44 atoms, 12 k-points, bands at 6 k-points): 3.6 min on 16 vCPUs (AMD EPYC)."]}}